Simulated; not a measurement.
{"material": "amorphous Lu₀.₉Si₀.₁O₁.₅₅ on 4H-SiC", "family": "amorphous insulators on GaN and silicon carbide", "design": {"channel": "4H-SiC", "host": "Lu", "guest": "Si", "share": 0.1, "nitrogen": 0}, "what": "one periodic stack of amorphous Lu₀.₉Si₀.₁O₁.₅₅ and 4H-SiC(0001), with two interfaces", "formula": "Lu34C120H24O71Si124", "method": "Quenched from the melt with the learned potential PET-MAD, and partly relaxed in r²SCAN with the channel's inner planes held. The barriers use this stack's line-up, HSE06 edges for the channel, and dielectric-dependent PBE0 edges for the vibrating glass. The channel is two mirrored halves, whose backs are capped with hydrogen and face each other across a gap.", "check_against_measurements": {"summary": "Barriers for holes were compared with 18 photoemission values from three groups, mostly of simple oxides on GaN. A change of insulator within one group's values was 0.63 eV off, against 1.03 eV for predicting no change, but among the metal oxides alone it was hardly better than predicting no change. Barriers for electrons failed the same check (1.6 eV off, no better than no change), and oxynitrides, the interface's own dipole and the other properties are unchecked.", "properties": {"barrier for holes": {"bar": "missed, with an error in a change of 0.63 eV, where 0.5 was allowed and predicting no change gives 1.03", "least_change_taken_as_resolved": "0.65 eV"}}, "failed": {"barrier for electrons": "an error in a change of 1.63 eV, against a bar of 0.50 and 1.60 for predicting no change"}}, "known_limit": "Against 12 measured cases on GaN and SiC, ten of this method's conduction edges were within about 0.8 eV, as often high as low. MgO's was about 3 eV too low, and that of an oxide of Al and Ti 1.5 eV too high. So a change in the barrier for electrons between insulators was no better than predicting none.", "caveats": ["By our own rule, a cell is partly crystallised if its cations' strongest Bragg peak is over half a perfect crystal's. Glassy ones have 0.15 to 0.4 of it, and some lie between.", "The hybrid's gaps of these glasses can miss those of real films by about 2 eV either way. Silica's is 9.9 eV against a measured 8.9 (Afanas'ev and Stesmans, 2000), and MgO's barriers on GaN are 2.3 eV for holes and 0.1 for electrons, against a measured 1.2 and 2.8 (Supardan and colleagues, 2019)."], "quench_ps": 13.8, "partly_crystallised": false, "strongest_bragg_peak_of_the_cations": 0.471, "barriers_ev": {"electrons": 0.89, "holes": 1.851}, "r2scan_gap_at_one_k_point_ev": 2.14, "largest_force_left_ev_angstrom": 0.414, "structure_from_learned_potential": {"lattice_angstrom": [[9.228, 5.328, 0.0], [-9.228, 5.328, 0.0], [0.0, 0.0, 44.605]], "sites_fractional": [["Si", 0.9987, 0.5028, 0.6151], ["Si", 0.1689, 0.8356, 0.6146], ["Si", 0.9984, 0.9974, 0.6151], ["Si", 0.165, 0.3335, 0.6147], ["Si", 0.3338, 0.6674, 0.6142], ["Si", 0.3348, 0.1691, 0.6154], ["Si", 0.4987, 0.5024, 0.6126], ["Si", 0.6632, 0.8313, 0.6133], ["Si", 0.5049, 0.006, 0.6153], ["Si", 0.6673, 0.3379, 0.6144], ["Si", 0.8299, 0.6652, 0.6142], ["Si", 0.8348, 0.1691, 0.6145], ["C", 0.1681, 0.6683, 0.601], ["C", 0.3361, 0.0033, 0.6011], ["C", 0.1657, 0.1658, 0.6014], ["C", 0.3312, 0.5001, 0.6], ["C", 0.4993, 0.8356, 0.6006], ["C", 0.4991, 0.3353, 0.6005], ["C", 0.665, 0.6675, 0.5994], ["C", 0.8319, 0.9991, 0.6013], ["C", 0.6691, 0.1706, 0.6005], ["C", 0.8331, 0.5013, 0.6], ["C", 0.0001, 0.8332, 0.6007], ["C", 0.0, 0.3351, 0.6006], ["Si", 0.1669, 0.6669, 0.5582], ["Si", 0.3338, 0.0007, 0.5583], ["Si", 0.1664, 0.1662, 0.5584], ["Si", 0.3325, 0.4998, 0.5576], ["Si", 0.4996, 0.8339, 0.5579], ["Si", 0.4997, 0.3335, 0.5579], ["Si", 0.6665, 0.6669, 0.5573], ["Si", 0.833, 0.9997, 0.5581], ["Si", 0.6672, 0.1676, 0.5581], ["Si", 0.8334, 0.5, 0.5579], ["Si", 0.0002, 0.8334, 0.5582], ["Si", 0.9998, 0.3337, 0.5581], ["C", 0.1667, 0.5, 0.5439], ["C", 0.3333, 0.8333, 0.5439], ["C", 0.1667, 1.0, 0.5439], ["C", 0.3333, 0.3333, 0.5439], ["C", 0.5, 0.6667, 0.5439], ["C", 0.5, 0.1667, 0.5439], ["C", 0.6667, 0.5, 0.5439], ["C", 0.8333, 0.8333, 0.5439], ["C", 0.6667, 1.0, 0.5439], ["C", 0.8333, 0.3333, 0.5439], ["C", 0.0, 0.6667, 0.5439], ["C", 0.0, 0.1667, 0.5439], ["Si", 0.1667, 0.5, 0.5015], ["Si", 0.3333, 0.8333, 0.5015], ["Si", 0.1667, 1.0, 0.5015], ["Si", 0.3333, 0.3333, 0.5015], ["Si", 0.5, 0.6667, 0.5015], ["Si", 0.5, 0.1667, 0.5015], ["Si", 0.6667, 0.5, 0.5015], ["Si", 0.8333, 0.8333, 0.5015], ["Si", 0.6667, 1.0, 0.5015], ["Si", 0.8333, 0.3333, 0.5015], ["Si", 0.0, 0.6667, 0.5015], ["Si", 0.0, 0.1667, 0.5015], ["C", 0.1667, 0.6667, 0.4873], ["C", 0.3333, 0.0, 0.4873], ["C", 0.1667, 0.1667, 0.4873], ["C", 0.3333, 0.5, 0.4873], ["C", 0.5, 0.8333, 0.4873], ["C", 0.5, 0.3333, 0.4873], ["C", 0.6667, 0.6667, 0.4873], ["C", 0.8333, 0.0, 0.4873], ["C", 0.6667, 0.1667, 0.4873], ["C", 0.8333, 0.5, 0.4873], ["C", 0.0, 0.8333, 0.4873], ["C", 0.0, 0.3333, 0.4873], ["Si", 0.1667, 0.6667, 0.445], ["Si", 0.3333, 0.0, 0.445], ["Si", 0.1667, 0.1667, 0.445], ["Si", 0.3333, 0.5, 0.445], ["Si", 0.5, 0.8333, 0.445], ["Si", 0.5, 0.3333, 0.445], ["Si", 0.6667, 0.6667, 0.445], ["Si", 0.8333, 0.0, 0.445], ["Si", 0.6667, 0.1667, 0.445], ["Si", 0.8333, 0.5, 0.445], ["Si", 0.0, 0.8333, 0.445], ["Si", 0.0, 0.3333, 0.445], ["C", 1.0, 0.5, 0.431], ["C", 0.1667, 0.8333, 0.431], ["C", 0.0, 0.0, 0.431], ["C", 0.1667, 0.3333, 0.431], ["C", 0.3333, 0.6667, 0.431], ["C", 0.3333, 0.1667, 0.431], ["C", 0.5, 0.5, 0.431], ["C", 0.6667, 0.8333, 0.431], ["C", 0.5, 1.0, 0.431], ["C", 0.6667, 0.3333, 0.431], ["C", 0.8333, 0.6667, 0.431], ["C", 0.8333, 0.1667, 0.431], ["Si", 1.0, 0.5, 0.3886], ["Si", 0.1667, 0.8333, 0.3886], ["Si", 0.0, 0.0, 0.3886], ["Si", 0.1667, 0.3333, 0.3886], ["Si", 0.3333, 0.6667, 0.3886], ["Si", 0.3333, 0.1667, 0.3886], ["Si", 0.5, 0.5, 0.3886], ["Si", 0.6667, 0.8333, 0.3886], ["Si", 0.5, 1.0, 0.3886], ["Si", 0.6667, 0.3333, 0.3886], ["Si", 0.8333, 0.6667, 0.3886], ["Si", 0.8333, 0.1667, 0.3886], ["C", 0.1667, 0.6667, 0.3744], ["C", 0.3333, 0.0, 0.3744], ["C", 0.1667, 0.1667, 0.3744], ["C", 0.3333, 0.5, 0.3744], ["C", 0.5, 0.8333, 0.3744], ["C", 0.5, 0.3333, 0.3744], ["C", 0.6667, 0.6667, 0.3744], ["C", 0.8333, 0.0, 0.3744], ["C", 0.6667, 0.1667, 0.3744], ["C", 0.8333, 0.5, 0.3744], ["C", 0.0, 0.8333, 0.3744], ["C", 0.0, 0.3333, 0.3744], ["H", 0.1667, 0.6667, 0.3505], ["H", 0.3333, 0.0, 0.3505], ["H", 0.1667, 0.1667, 0.3505], ["H", 0.3333, 0.5, 0.3505], ["H", 0.5, 0.8333, 0.3505], ["H", 0.5, 0.3333, 0.3505], ["H", 0.6667, 0.6667, 0.3505], ["H", 0.8333, 0.0, 0.3505], ["H", 0.6667, 0.1667, 0.3505], ["H", 0.8333, 0.5, 0.3505], ["H", 0.0, 0.8333, 0.3505], ["H", 0.0, 0.3333, 0.3505], ["Si", 0.9985, 0.5, 0.0003], ["Si", 0.1659, 0.8292, 0.9981], ["Si", 0.0022, 0.0019, 0.9999], ["Si", 0.1643, 0.3379, 0.0009], ["Si", 0.3379, 0.6714, 0.9992], ["Si", 0.3323, 0.1608, 0.0], ["Si", 0.4892, 0.494, 0.9974], ["Si", 0.672, 0.8384, 0.9992], ["Si", 0.4998, 0.9996, 0.9998], ["Si", 0.6642, 0.3311, 0.0023], ["Si", 0.8325, 0.6683, 0.9983], ["Si", 0.8317, 0.1677, 0.9991], ["C", 0.168, 0.6664, 0.0137], ["C", 0.331, 0.9949, 0.0145], ["C", 0.1683, 0.1698, 0.0138], ["C", 0.3326, 0.5026, 0.0143], ["C", 0.5032, 0.8354, 0.0142], ["C", 0.4965, 0.3327, 0.0139], ["C", 0.6618, 0.6635, 0.0119], ["C", 0.8363, 0.0028, 0.0145], ["C", 0.6654, 0.1653, 0.0149], ["C", 0.8318, 0.5015, 0.0144], ["C", 0.0005, 0.833, 0.0134], ["C", 0.9972, 0.3332, 0.0146], ["Si", 0.1667, 0.6664, 0.056], ["Si", 0.3326, 0.9985, 0.0563], ["Si", 0.1669, 0.1671, 0.0562], ["Si", 0.3338, 0.5009, 0.0563], ["Si", 0.5006, 0.8337, 0.0561], ["Si", 0.4991, 0.3337, 0.0562], ["Si", 0.6653, 0.6655, 0.0552], ["Si", 0.8339, 0.0006, 0.0562], ["Si", 0.6664, 0.1658, 0.0566], ["Si", 0.834, 0.5007, 0.0564], ["Si", 0.0002, 0.8331, 0.0558], ["Si", 0.9993, 0.3334, 0.0565], ["C", 0.1667, 0.5, 0.0704], ["C", 0.3333, 0.8333, 0.0704], ["C", 0.1667, 1.0, 0.0704], ["C", 0.3333, 0.3333, 0.0704], ["C", 0.5, 0.6667, 0.0704], ["C", 0.5, 0.1667, 0.0704], ["C", 0.6667, 0.5, 0.0704], ["C", 0.8333, 0.8333, 0.0704], ["C", 0.6667, 1.0, 0.0704], ["C", 0.8333, 0.3333, 0.0704], ["C", 0.0, 0.6667, 0.0704], ["C", 0.0, 0.1667, 0.0704], ["Si", 0.1667, 0.5, 0.1129], ["Si", 0.3333, 0.8333, 0.1129], ["Si", 0.1667, 1.0, 0.1129], ["Si", 0.3333, 0.3333, 0.1129], ["Si", 0.5, 0.6667, 0.1129], ["Si", 0.5, 0.1667, 0.1129], ["Si", 0.6667, 0.5, 0.1129], ["Si", 0.8333, 0.8333, 0.1129], ["Si", 0.6667, 1.0, 0.1129], ["Si", 0.8333, 0.3333, 0.1129], ["Si", 0.0, 0.6667, 0.1129], ["Si", 0.0, 0.1667, 0.1129], ["C", 0.1667, 0.6667, 0.127], ["C", 0.3333, 0.0, 0.127], ["C", 0.1667, 0.1667, 0.127], ["C", 0.3333, 0.5, 0.127], ["C", 0.5, 0.8333, 0.127], ["C", 0.5, 0.3333, 0.127], ["C", 0.6667, 0.6667, 0.127], ["C", 0.8333, 0.0, 0.127], ["C", 0.6667, 0.1667, 0.127], ["C", 0.8333, 0.5, 0.127], ["C", 0.0, 0.8333, 0.127], ["C", 0.0, 0.3333, 0.127], ["Si", 0.1667, 0.6667, 0.1694], ["Si", 0.3333, 0.0, 0.1694], ["Si", 0.1667, 0.1667, 0.1694], ["Si", 0.3333, 0.5, 0.1694], ["Si", 0.5, 0.8333, 0.1694], ["Si", 0.5, 0.3333, 0.1694], ["Si", 0.6667, 0.6667, 0.1694], ["Si", 0.8333, 0.0, 0.1694], ["Si", 0.6667, 0.1667, 0.1694], ["Si", 0.8333, 0.5, 0.1694], ["Si", 0.0, 0.8333, 0.1694], ["Si", 0.0, 0.3333, 0.1694], ["C", 1.0, 0.5, 0.1833], ["C", 0.1667, 0.8333, 0.1833], ["C", 0.0, 0.0, 0.1833], ["C", 0.1667, 0.3333, 0.1833], ["C", 0.3333, 0.6667, 0.1833], ["C", 0.3333, 0.1667, 0.1833], ["C", 0.5, 0.5, 0.1833], ["C", 0.6667, 0.8333, 0.1833], ["C", 0.5, 1.0, 0.1833], ["C", 0.6667, 0.3333, 0.1833], ["C", 0.8333, 0.6667, 0.1833], ["C", 0.8333, 0.1667, 0.1833], ["Si", 1.0, 0.5, 0.2258], ["Si", 0.1667, 0.8333, 0.2258], ["Si", 0.0, 0.0, 0.2258], ["Si", 0.1667, 0.3333, 0.2258], ["Si", 0.3333, 0.6667, 0.2258], ["Si", 0.3333, 0.1667, 0.2258], ["Si", 0.5, 0.5, 0.2258], ["Si", 0.6667, 0.8333, 0.2258], ["Si", 0.5, 1.0, 0.2258], ["Si", 0.6667, 0.3333, 0.2258], ["Si", 0.8333, 0.6667, 0.2258], ["Si", 0.8333, 0.1667, 0.2258], ["C", 0.1667, 0.6667, 0.2399], ["C", 0.3333, 0.0, 0.2399], ["C", 0.1667, 0.1667, 0.2399], ["C", 0.3333, 0.5, 0.2399], ["C", 0.5, 0.8333, 0.2399], ["C", 0.5, 0.3333, 0.2399], ["C", 0.6667, 0.6667, 0.2399], ["C", 0.8333, 0.0, 0.2399], ["C", 0.6667, 0.1667, 0.2399], ["C", 0.8333, 0.5, 0.2399], ["C", 0.0, 0.8333, 0.2399], ["C", 0.0, 0.3333, 0.2399], ["H", 0.1667, 0.6667, 0.2639], ["H", 0.3333, 0.0, 0.2639], ["H", 0.1667, 0.1667, 0.2639], ["H", 0.3333, 0.5, 0.2639], ["H", 0.5, 0.8333, 0.2639], ["H", 0.5, 0.3333, 0.2639], ["H", 0.6667, 0.6667, 0.2639], ["H", 0.8333, 0.0, 0.2639], ["H", 0.6667, 0.1667, 0.2639], ["H", 0.8333, 0.5, 0.2639], ["H", 0.0, 0.8333, 0.2639], ["H", 0.0, 0.3333, 0.2639], ["O", 0.0225, 0.6959, 0.7199], ["O", 0.3505, 0.6861, 0.9629], ["O", 0.8786, 0.3583, 0.7102], ["Lu", 0.1683, 0.1698, 0.6823], ["O", 0.3334, 0.3297, 0.7089], ["O", 0.8164, 0.6612, 0.65], ["O", 0.9997, 0.1836, 0.7056], ["O", 0.3353, 0.14, 0.9645], ["O", 0.5179, 0.1846, 0.7054], ["O", 0.3935, 0.8074, 0.8414], ["Lu", 0.7686, 0.2212, 0.8797], ["Lu", 0.985, 0.779, 0.6794], ["O", 0.7802, 0.6472, 0.8675], ["O", 0.355, 0.6636, 0.6517], ["Lu", 0.1135, 0.9911, 0.8103], ["O", 0.1614, 0.5343, 0.8314], ["Lu", 0.5391, 0.0358, 0.75], ["Lu", 0.7011, 0.2113, 0.6816], ["O", 0.3415, 0.1777, 0.6526], ["O", 0.3229, 0.1987, 0.8073], ["O", 0.165, 0.3335, 0.6514], ["O", 0.6249, 0.4416, 0.8149], ["Lu", 0.3574, 0.6046, 0.8645], ["O", 0.8198, 0.4078, 0.8506], ["Lu", 0.0659, 0.4148, 0.6838], ["Lu", 0.8198, 0.4883, 0.9395], ["O", 0.3843, 0.891, 0.7181], ["O", 0.6655, 0.3603, 0.9056], ["O", 0.5041, 0.1024, 0.7944], ["Lu", 0.8473, 0.8784, 0.8709], ["O", 0.2468, 0.2472, 0.924], ["O", 0.3774, 0.759, 0.8999], ["Lu", 0.0268, 0.8979, 0.7441], ["O", 0.1498, 0.7959, 0.8952], ["O", 0.5817, 0.0574, 0.9043], ["Lu", 0.4179, 0.4383, 0.8079], ["O", 0.1968, 0.5422, 0.7191], ["O", 0.5262, 0.1976, 0.8481], ["Lu", 0.6766, 0.6812, 0.735], ["O", 0.9809, 0.5146, 0.9094], ["Lu", 0.5118, 0.1752, 0.9333], ["O", 0.3936, 0.8046, 0.7774], ["Lu", 0.3486, 0.9918, 0.6827], ["O", 0.3689, 0.3958, 0.8589], ["Lu", 0.7806, 0.6682, 0.8126], ["Si", 0.2926, 0.3989, 0.9398], ["Lu", 0.5632, 0.8531, 0.811], ["O", 0.1738, 0.8811, 0.7737], ["O", 0.0771, 0.5705, 0.7789], ["Lu", 0.8167, 0.9899, 0.6829], ["O", 0.007, 0.7539, 0.8268], ["O", 0.342, 0.0888, 0.9022], ["Lu", 0.1891, 0.6572, 0.9285], ["O", 0.8338, 0.6633, 0.9622], ["O", 0.8367, 0.165, 0.6515], ["Lu", 0.8867, 0.053, 0.9324], ["O", 0.5124, 0.6444, 0.8292], ["O", 0.1735, 0.8401, 0.6513], ["O", 0.7263, 0.101, 0.8372], ["O", 0.1569, 0.9851, 0.7034], ["O", 0.6589, 0.3418, 0.6509], ["Lu", 0.5261, 0.3745, 0.6856], ["Lu", 0.3742, 0.9407, 0.8775], ["Lu", 0.7213, 0.277, 0.8105], ["O", 0.7139, 0.0164, 0.7747], ["Si", 0.4138, 0.1265, 0.8204], ["O", 0.8374, 0.6919, 0.7657], ["O", 0.7775, 0.8606, 0.8229], ["O", 0.5064, 0.6494, 0.7014], ["O", 0.9903, 0.9907, 0.6525], ["O", 0.9507, 0.2124, 0.8947], ["Lu", 0.8729, 0.1938, 0.7446], ["O", 0.5117, 0.565, 0.7664], ["Lu", 0.8489, 0.5008, 0.7414], ["O", 0.5189, 0.0181, 0.6518], ["Lu", 0.5958, 0.4159, 0.8651], ["O", 0.4466, 0.4675, 0.9606], ["O", 0.4988, 0.5213, 0.6504], ["Lu", 0.3276, 0.4743, 0.7387], ["O", 0.5034, 0.0021, 0.9633], ["Si", 0.1031, 0.4546, 0.7985], ["O", 0.6418, 0.8108, 0.6518], ["O", 0.8335, 0.1728, 0.9632], ["Lu", 0.1642, 0.9857, 0.9313], ["Lu", 0.2186, 0.7285, 0.7419], ["O", 0.9492, 0.304, 0.7976], ["O", 0.7191, 0.8955, 0.9028], ["Lu", 0.5443, 0.8661, 0.932], ["Lu", 0.97, 0.6209, 0.8687], ["O", 0.0129, 0.0068, 0.9637], ["O", 0.6901, 0.5125, 0.7154], ["O", 0.1653, 0.8163, 0.9614], ["O", 0.2771, 0.4933, 0.9126], ["O", 0.7032, 0.0536, 0.7137], ["O", 0.164, 0.36, 0.9647], ["O", 0.0008, 0.5097, 0.6512], ["O", 0.2204, 0.4177, 0.7832], ["O", 0.0348, 0.0805, 0.8431], ["Lu", 0.2201, 0.7659, 0.8101], ["Lu", 0.8878, 0.0846, 0.8104], ["O", 0.7396, 0.2863, 0.7614], ["O", 0.0179, 0.9974, 0.9012], ["O", 0.6615, 0.3262, 0.9661], ["O", 0.8549, 0.8481, 0.7094], ["Si", 0.4963, 0.663, 0.666], ["Lu", 0.1498, 0.2229, 0.8816], ["O", 0.2834, 0.9741, 0.8339], ["O", 0.0088, 0.0456, 0.7746], ["O", 0.6907, 0.8586, 0.9634]]}, "structure_after_r2scan": {"lattice_angstrom": [[9.228, 5.328, 0.0], [-9.228, 5.328, 0.0], [0.0, 0.0, 44.605]], "sites_fractional": [["Si", 0.9988, 0.5024, 0.6151], ["Si", 0.1684, 0.8342, 0.6144], ["Si", 0.9987, 0.997, 0.6152], ["Si", 0.1649, 0.3325, 0.6147], ["Si", 0.3335, 0.6666, 0.614], ["Si", 0.3341, 0.1682, 0.6154], ["Si", 0.4987, 0.5019, 0.6125], ["Si", 0.6629, 0.8305, 0.6129], ["Si", 0.5039, 0.004, 0.6151], ["Si", 0.6676, 0.3368, 0.6146], ["Si", 0.8291, 0.6641, 0.6141], ["Si", 0.8346, 0.1685, 0.6145], ["C", 0.1681, 0.6675, 0.6008], ["C", 0.3355, 0.0023, 0.601], ["C", 0.1656, 0.1653, 0.6012], ["C", 0.3312, 0.4993, 0.6], ["C", 0.4991, 0.8346, 0.6003], ["C", 0.4992, 0.3349, 0.6008], ["C", 0.6646, 0.6669, 0.5992], ["C", 0.8318, 0.9985, 0.6013], ["C", 0.6686, 0.1695, 0.6005], ["C", 0.8328, 0.5005, 0.6], ["C", 0.9996, 0.8323, 0.6006], ["C", 0.0, 0.3346, 0.6006], ["Si", 0.167, 0.6667, 0.5582], ["Si", 0.3338, 0.0006, 0.5584], ["Si", 0.1664, 0.166, 0.5584], ["Si", 0.3324, 0.4996, 0.5577], ["Si", 0.4995, 0.8337, 0.5579], ["Si", 0.4997, 0.3335, 0.5581], ["Si", 0.6664, 0.6667, 0.5574], ["Si", 0.833, 0.9995, 0.5582], ["Si", 0.6672, 0.1675, 0.5582], ["Si", 0.8333, 0.4998, 0.558], ["Si", 0.0001, 0.8332, 0.5582], ["Si", 0.9997, 0.3336, 0.5583], ["C", 0.1667, 0.5, 0.5439], ["C", 0.3333, 0.8333, 0.5439], ["C", 0.1667, 1.0, 0.5439], ["C", 0.3333, 0.3333, 0.5439], ["C", 0.5, 0.6667, 0.5439], ["C", 0.5, 0.1667, 0.5439], ["C", 0.6667, 0.5, 0.5439], ["C", 0.8333, 0.8333, 0.5439], ["C", 0.6667, 1.0, 0.5439], ["C", 0.8333, 0.3333, 0.5439], ["C", 0.0, 0.6667, 0.5439], ["C", 0.0, 0.1667, 0.5439], ["Si", 0.1667, 0.5, 0.5015], ["Si", 0.3333, 0.8333, 0.5015], ["Si", 0.1667, 1.0, 0.5015], ["Si", 0.3333, 0.3333, 0.5015], ["Si", 0.5, 0.6667, 0.5015], ["Si", 0.5, 0.1667, 0.5015], ["Si", 0.6667, 0.5, 0.5015], ["Si", 0.8333, 0.8333, 0.5015], ["Si", 0.6667, 1.0, 0.5015], ["Si", 0.8333, 0.3333, 0.5015], ["Si", 0.0, 0.6667, 0.5015], ["Si", 0.0, 0.1667, 0.5015], ["C", 0.1667, 0.6667, 0.4873], ["C", 0.3333, 0.0, 0.4873], ["C", 0.1667, 0.1667, 0.4873], ["C", 0.3333, 0.5, 0.4873], ["C", 0.5, 0.8333, 0.4873], ["C", 0.5, 0.3333, 0.4873], ["C", 0.6667, 0.6667, 0.4873], ["C", 0.8333, 0.0, 0.4873], ["C", 0.6667, 0.1667, 0.4873], ["C", 0.8333, 0.5, 0.4873], ["C", 0.0, 0.8333, 0.4873], ["C", 0.0, 0.3333, 0.4873], ["Si", 0.1667, 0.6667, 0.445], ["Si", 0.3333, 0.0, 0.445], ["Si", 0.1667, 0.1667, 0.445], ["Si", 0.3333, 0.5, 0.445], ["Si", 0.5, 0.8333, 0.445], ["Si", 0.5, 0.3333, 0.445], ["Si", 0.6667, 0.6667, 0.445], ["Si", 0.8333, 0.0, 0.445], ["Si", 0.6667, 0.1667, 0.445], ["Si", 0.8333, 0.5, 0.445], ["Si", 0.0, 0.8333, 0.445], ["Si", 0.0, 0.3333, 0.445], ["C", 1.0, 0.5, 0.431], ["C", 0.1667, 0.8333, 0.431], ["C", 0.0, 0.0, 0.431], ["C", 0.1667, 0.3333, 0.431], ["C", 0.3333, 0.6667, 0.431], ["C", 0.3333, 0.1667, 0.431], ["C", 0.5, 0.5, 0.431], ["C", 0.6667, 0.8333, 0.431], ["C", 0.5, 1.0, 0.431], ["C", 0.6667, 0.3333, 0.431], ["C", 0.8333, 0.6667, 0.431], ["C", 0.8333, 0.1667, 0.431], ["Si", 1.0, 0.5, 0.3886], ["Si", 0.1667, 0.8333, 0.3886], ["Si", 0.0, 0.0, 0.3886], ["Si", 0.1667, 0.3333, 0.3886], ["Si", 0.3333, 0.6667, 0.3886], ["Si", 0.3333, 0.1667, 0.3886], ["Si", 0.5, 0.5, 0.3886], ["Si", 0.6667, 0.8333, 0.3886], ["Si", 0.5, 1.0, 0.3886], ["Si", 0.6667, 0.3333, 0.3886], ["Si", 0.8333, 0.6667, 0.3886], ["Si", 0.8333, 0.1667, 0.3886], ["C", 0.1667, 0.6667, 0.3744], ["C", 0.3333, 0.0, 0.3744], ["C", 0.1667, 0.1667, 0.3744], ["C", 0.3333, 0.5, 0.3744], ["C", 0.5, 0.8333, 0.3744], ["C", 0.5, 0.3333, 0.3744], ["C", 0.6667, 0.6667, 0.3744], ["C", 0.8333, 0.0, 0.3744], ["C", 0.6667, 0.1667, 0.3744], ["C", 0.8333, 0.5, 0.3744], ["C", 0.0, 0.8333, 0.3744], ["C", 0.0, 0.3333, 0.3744], ["H", 0.1667, 0.6667, 0.3505], ["H", 0.3333, 0.0, 0.3505], ["H", 0.1667, 0.1667, 0.3505], ["H", 0.3333, 0.5, 0.3505], ["H", 0.5, 0.8333, 0.3505], ["H", 0.5, 0.3333, 0.3505], ["H", 0.6667, 0.6667, 0.3505], ["H", 0.8333, 0.0, 0.3505], ["H", 0.6667, 0.1667, 0.3505], ["H", 0.8333, 0.5, 0.3505], ["H", 0.0, 0.8333, 0.3505], ["H", 0.0, 0.3333, 0.3505], ["Si", 0.9985, 0.4984, 0.0079], ["Si", 0.1637, 0.8293, 0.998], ["Si", 0.0004, 0.0023, 0.0011], ["Si", 0.1663, 0.334, 0.0007], ["Si", 0.337, 0.6694, 0.9985], ["Si", 0.3337, 0.1613, 0.0008], ["Si", 0.4891, 0.4932, 0.997], ["Si", 0.6715, 0.8365, 0.9997], ["Si", 0.4994, 0.9979, 0.0002], ["Si", 0.6651, 0.333, 0.9995], ["Si", 0.8332, 0.6706, 0.9988], ["Si", 0.8286, 0.1645, 0.999], ["C", 0.1674, 0.6657, 0.0134], ["C", 0.3303, 0.9934, 0.0144], ["C", 0.1687, 0.1686, 0.0144], ["C", 0.3318, 0.5011, 0.0136], ["C", 0.5015, 0.8328, 0.014], ["C", 0.4987, 0.3335, 0.0133], ["C", 0.6614, 0.662, 0.0121], ["C", 0.8346, 0.0021, 0.0149], ["C", 0.665, 0.1674, 0.014], ["C", 0.8322, 0.501, 0.0138], ["C", 0.0003, 0.8335, 0.0137], ["C", 0.9979, 0.331, 0.0142], ["Si", 0.1676, 0.6674, 0.0568], ["Si", 0.3323, 0.9985, 0.0562], ["Si", 0.1675, 0.1671, 0.0564], ["Si", 0.3342, 0.5007, 0.056], ["Si", 0.5005, 0.833, 0.056], ["Si", 0.4995, 0.3336, 0.0558], ["Si", 0.6648, 0.6654, 0.0553], ["Si", 0.8329, 0.0001, 0.0565], ["Si", 0.6658, 0.1662, 0.0561], ["Si", 0.8325, 0.5001, 0.057], ["Si", 0.0003, 0.8338, 0.0559], ["Si", 0.9993, 0.332, 0.0572], ["C", 0.1667, 0.5, 0.0704], ["C", 0.3333, 0.8333, 0.0704], ["C", 0.1667, 1.0, 0.0704], ["C", 0.3333, 0.3333, 0.0704], ["C", 0.5, 0.6667, 0.0704], ["C", 0.5, 0.1667, 0.0704], ["C", 0.6667, 0.5, 0.0704], ["C", 0.8333, 0.8333, 0.0704], ["C", 0.6667, 1.0, 0.0704], ["C", 0.8333, 0.3333, 0.0704], ["C", 0.0, 0.6667, 0.0704], ["C", 0.0, 0.1667, 0.0704], ["Si", 0.1667, 0.5, 0.1129], ["Si", 0.3333, 0.8333, 0.1129], ["Si", 0.1667, 1.0, 0.1129], ["Si", 0.3333, 0.3333, 0.1129], ["Si", 0.5, 0.6667, 0.1129], ["Si", 0.5, 0.1667, 0.1129], ["Si", 0.6667, 0.5, 0.1129], ["Si", 0.8333, 0.8333, 0.1129], ["Si", 0.6667, 1.0, 0.1129], ["Si", 0.8333, 0.3333, 0.1129], ["Si", 0.0, 0.6667, 0.1129], ["Si", 0.0, 0.1667, 0.1129], ["C", 0.1667, 0.6667, 0.127], ["C", 0.3333, 0.0, 0.127], ["C", 0.1667, 0.1667, 0.127], ["C", 0.3333, 0.5, 0.127], ["C", 0.5, 0.8333, 0.127], ["C", 0.5, 0.3333, 0.127], ["C", 0.6667, 0.6667, 0.127], ["C", 0.8333, 0.0, 0.127], ["C", 0.6667, 0.1667, 0.127], ["C", 0.8333, 0.5, 0.127], ["C", 0.0, 0.8333, 0.127], ["C", 0.0, 0.3333, 0.127], ["Si", 0.1667, 0.6667, 0.1694], ["Si", 0.3333, 0.0, 0.1694], ["Si", 0.1667, 0.1667, 0.1694], ["Si", 0.3333, 0.5, 0.1694], ["Si", 0.5, 0.8333, 0.1694], ["Si", 0.5, 0.3333, 0.1694], ["Si", 0.6667, 0.6667, 0.1694], ["Si", 0.8333, 0.0, 0.1694], ["Si", 0.6667, 0.1667, 0.1694], ["Si", 0.8333, 0.5, 0.1694], ["Si", 0.0, 0.8333, 0.1694], ["Si", 0.0, 0.3333, 0.1694], ["C", 1.0, 0.5, 0.1833], ["C", 0.1667, 0.8333, 0.1833], ["C", 0.0, 0.0, 0.1833], ["C", 0.1667, 0.3333, 0.1833], ["C", 0.3333, 0.6667, 0.1833], ["C", 0.3333, 0.1667, 0.1833], ["C", 0.5, 0.5, 0.1833], ["C", 0.6667, 0.8333, 0.1833], ["C", 0.5, 1.0, 0.1833], ["C", 0.6667, 0.3333, 0.1833], ["C", 0.8333, 0.6667, 0.1833], ["C", 0.8333, 0.1667, 0.1833], ["Si", 1.0, 0.5, 0.2258], ["Si", 0.1667, 0.8333, 0.2258], ["Si", 0.0, 0.0, 0.2258], ["Si", 0.1667, 0.3333, 0.2258], ["Si", 0.3333, 0.6667, 0.2258], ["Si", 0.3333, 0.1667, 0.2258], ["Si", 0.5, 0.5, 0.2258], ["Si", 0.6667, 0.8333, 0.2258], ["Si", 0.5, 1.0, 0.2258], ["Si", 0.6667, 0.3333, 0.2258], ["Si", 0.8333, 0.6667, 0.2258], ["Si", 0.8333, 0.1667, 0.2258], ["C", 0.1667, 0.6667, 0.2399], ["C", 0.3333, 0.0, 0.2399], ["C", 0.1667, 0.1667, 0.2399], ["C", 0.3333, 0.5, 0.2399], ["C", 0.5, 0.8333, 0.2399], ["C", 0.5, 0.3333, 0.2399], ["C", 0.6667, 0.6667, 0.2399], ["C", 0.8333, 0.0, 0.2399], ["C", 0.6667, 0.1667, 0.2399], ["C", 0.8333, 0.5, 0.2399], ["C", 0.0, 0.8333, 0.2399], ["C", 0.0, 0.3333, 0.2399], ["H", 0.1667, 0.6667, 0.2639], ["H", 0.3333, 0.0, 0.2639], ["H", 0.1667, 0.1667, 0.2639], ["H", 0.3333, 0.5, 0.2639], ["H", 0.5, 0.8333, 0.2639], ["H", 0.5, 0.3333, 0.2639], ["H", 0.6667, 0.6667, 0.2639], ["H", 0.8333, 0.0, 0.2639], ["H", 0.6667, 0.1667, 0.2639], ["H", 0.8333, 0.5, 0.2639], ["H", 0.0, 0.8333, 0.2639], ["H", 0.0, 0.3333, 0.2639], ["O", 0.0091, 0.6825, 0.7189], ["O", 0.34, 0.6803, 0.962], ["O", 0.8722, 0.3481, 0.71], ["Lu", 0.1693, 0.1691, 0.6831], ["O", 0.335, 0.3365, 0.7088], ["O", 0.8138, 0.6602, 0.6498], ["O", 0.9966, 0.1772, 0.7053], ["O", 0.3386, 0.1458, 0.965], ["O", 0.5122, 0.1796, 0.7045], ["O", 0.4022, 0.7833, 0.8369], ["Lu", 0.7674, 0.2197, 0.8808], ["Lu", 0.9838, 0.7743, 0.6788], ["O", 0.767, 0.6219, 0.8817], ["O", 0.3551, 0.6638, 0.6515], ["Lu", 0.0915, 0.963, 0.8118], ["O", 0.1598, 0.5084, 0.8276], ["Lu", 0.5324, 0.0202, 0.75], ["Lu", 0.6945, 0.2006, 0.6816], ["O", 0.3392, 0.1751, 0.6526], ["O", 0.3022, 0.1726, 0.8068], ["O", 0.1639, 0.3297, 0.6514], ["O", 0.6078, 0.4166, 0.8119], ["Lu", 0.3462, 0.5876, 0.8635], ["O", 0.8024, 0.3981, 0.8495], ["Lu", 0.0584, 0.4061, 0.6833], ["Lu", 0.7672, 0.5171, 0.9294], ["O", 0.3746, 0.8822, 0.7181], ["O", 0.6282, 0.3301, 0.902], ["O", 0.492, 0.0893, 0.7931], ["Lu", 0.837, 0.8529, 0.8725], ["O", 0.2624, 0.244, 0.9211], ["O", 0.3972, 0.7466, 0.8988], ["Lu", 0.0249, 0.8915, 0.7442], ["O", 0.1705, 0.7274, 0.8792], ["O", 0.5925, 0.0502, 0.9049], ["Lu", 0.3944, 0.407, 0.8077], ["O", 0.1939, 0.5359, 0.7177], ["O", 0.5049, 0.178, 0.8474], ["Lu", 0.68, 0.6818, 0.7343], ["O", 0.9538, 0.5237, 0.9142], ["Lu", 0.508, 0.1588, 0.9336], ["O", 0.3698, 0.7752, 0.7753], ["Lu", 0.3454, 0.9866, 0.6825], ["O", 0.3395, 0.3636, 0.8566], ["Lu", 0.7561, 0.6456, 0.8088], ["Si", 0.2912, 0.3889, 0.9389], ["Lu", 0.5414, 0.7832, 0.8026], ["O", 0.1552, 0.8557, 0.7747], ["O", 0.0607, 0.547, 0.7771], ["Lu", 0.8167, 0.9854, 0.6822], ["O", 0.9702, 0.7329, 0.8286], ["O", 0.3248, 0.0174, 0.9068], ["Lu", 0.1855, 0.6445, 0.924], ["O", 0.8361, 0.6694, 0.963], ["O", 0.8367, 0.1644, 0.6515], ["Lu", 0.8786, 0.0448, 0.9329], ["O", 0.5154, 0.6044, 0.8328], ["O", 0.1724, 0.838, 0.651], ["O", 0.7318, 0.1112, 0.8389], ["O", 0.1558, 0.9817, 0.7037], ["O", 0.66, 0.3384, 0.6511], ["Lu", 0.5239, 0.3701, 0.6851], ["Lu", 0.3923, 0.9234, 0.8742], ["Lu", 0.7077, 0.2615, 0.8101], ["O", 0.695, 0.9854, 0.7745], ["Si", 0.3968, 0.1031, 0.8193], ["O", 0.8335, 0.6808, 0.7648], ["O", 0.7592, 0.8358, 0.8235], ["O", 0.5086, 0.6543, 0.7012], ["O", 0.9922, 0.9902, 0.6524], ["O", 0.9488, 0.209, 0.8962], ["Lu", 0.8686, 0.1781, 0.7449], ["O", 0.5221, 0.6011, 0.7705], ["Lu", 0.8396, 0.4851, 0.7413], ["O", 0.5161, 0.0133, 0.6517], ["Lu", 0.5745, 0.3998, 0.8631], ["O", 0.4478, 0.4688, 0.9593], ["O", 0.4986, 0.5212, 0.6505], ["Lu", 0.34, 0.4919, 0.7371], ["O", 0.5036, 0.9971, 0.9639], ["Si", 0.0954, 0.4325, 0.7949], ["O", 0.6417, 0.81, 0.6515], ["O", 0.833, 0.1699, 0.9633], ["Lu", 0.1633, 0.9942, 0.9356], ["Lu", 0.2039, 0.7172, 0.7409], ["O", 0.9448, 0.2791, 0.7941], ["O", 0.7181, 0.881, 0.904], ["Lu", 0.542, 0.8574, 0.933], ["Lu", 0.9521, 0.6001, 0.868], ["O", 0.0087, 0.0113, 0.9649], ["O", 0.6765, 0.5012, 0.717], ["O", 0.1589, 0.8126, 0.9611], ["O", 0.2606, 0.4781, 0.9124], ["O", 0.698, 0.0416, 0.7134], ["O", 0.163, 0.3433, 0.964], ["O", 0.0011, 0.5097, 0.6511], ["O", 0.2191, 0.406, 0.7789], ["O", 0.0146, 0.0573, 0.8438], ["Lu", 0.2113, 0.741, 0.8109], ["Lu", 0.8625, 0.0593, 0.8119], ["O", 0.7314, 0.267, 0.7608], ["O", 0.0153, 0.9839, 0.9019], ["O", 0.6687, 0.3441, 0.9631], ["O", 0.8539, 0.8435, 0.7089], ["Si", 0.4961, 0.6634, 0.6657], ["Lu", 0.1337, 0.2048, 0.8808], ["O", 0.2723, 0.9478, 0.8329], ["O", 0.9918, 0.0219, 0.7757], ["O", 0.6909, 0.8542, 0.9639]]}, "definitions": "The barrier for holes is the channel's valence edge less the insulator's, and that for electrons is the insulator's conduction edge less the channel's. By our own rule, the glass's valence edge passes over one filled level for every 20 anions, which in oxides usually puts it 0.2 to 0.7 eV under the highest, and with nitrogen can put it further. Its conduction edge passes over up to as many empty levels that are spread over fewer than ten atoms.", "run_times": ["r²SCAN and HSE06 on the channel's crystal (8 atoms): 8 s on 16 vCPUs (Intel Xeon).", "melt, quench and vibrations of the glass with PET-MAD, 6 runs (102 atoms): 2,100 to 2,197 s each on 4 vCPUs (AMD EPYC).", "r²SCAN relaxation of the glass in the DFT code, 6 runs (102 atoms): 210 to 1,377 s each on 16 vCPUs (AMD EPYC, Intel Xeon).", "levels of the glass in the DFT code, once with HSE06 and twice with dielectric-dependent PBE0, 6 runs (102 atoms): 785 to 1,165 s each on 16 vCPUs (AMD EPYC, Intel Xeon).", "melt and quench of the insulator on the channel with PET-MAD, 10 runs (277 atoms): 814 to 1,359 s each on 16 vCPUs (AMD EPYC, Intel Xeon).", "r²SCAN relaxation of the stack in the DFT code, 10 runs (373 atoms): 285 to 1,320 s each on 16 vCPUs (Intel Xeon)."]}